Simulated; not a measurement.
{"formula": "CuGaRhO4", "space_group": "Imma", "property": "magnetocrystalline anisotropy and orbital moments", "method": {"name": "r²SCAN with spin–orbit coupling, by second variation with a local stand-in for r²SCAN's exchange–correlation kernel in the spins' response", "program": "dft", "known_error": "On insulators with first-row d³ or high-spin d⁵ ions in our tests, it missed the measured anisotropy by up to 0.35 meV per magnetic atom."}, "notes": ["The finest k-mesh has 1,960 points, with 165 empty bands and a smearing of 0.1 eV.", "In the calculated order, spins are opposed in all of the Cu–Cu pairs at 3.62 Å and in none at 3.67 Å. The real crystal's pattern can be another.", "An element's sites are numbered as they come in the structure.", "The remaining notes are on the crystal's structure and ground state.", "In our tests on ten oxides and oxychlorides of divalent Cu, the gap in r²SCAN with a U missed measured ones by 0.4 eV on average, and was from 1.0 too narrow to 0.4 too wide.", "r²SCAN+U can choose the wrong magnetic order, or give one to a crystal that really has none.", "Where Cu is beyond divalent, the gap and the moments can be false: r²SCAN with a U gave both to LaCuO₃, whose films are paramagnetic metals (Wang et al., arXiv:2504.07369, 2025)."], "caution": "Some of these results are doubtful; see the notes after them.", "structure": {"cell": {"a": 5.753, "b": 5.969, "c": 8.684}, "sites": [["Cu", "4e", 0, 0.25, 0.6231], ["Ga", "4c", 0.25, 0.25, 0.25], ["Rh", "4a", 0, 0, 0], ["O", "8h", 0, 0.0244, 0.2353], ["O", "8i", 0.2378, 0.25, 0.0187]], "relaxed_in": "r²SCAN+U (U = 3 eV on Cu)", "starting_structure": "a calculated one from the Alexandria database"}, "values": {"anisotropy_constant_MJ_per_m3": null}, "ground_state": {"method": "r²SCAN+U", "program": "dft", "energy_above_hull_meV_per_atom": 31, "magnetic_order": "antiferromagnetic"}, "notes_on_the_results": {"notes": ["None of the figures below is given as a value, since r²SCAN loses the gap that the crystal has in its ground state.", "Spin–orbit coupling is added to the collinear state by second variation. In r²SCAN the spin moments within atomic spheres are Cu ±0.52, Rh ±0.12, O2 ±0.09 μB. This calculation leaves out the U, so its moments and gap differ from the ground state's.", "The easiest direction comes out as c. Spins along a cost 0.072 meV per magnetic atom more, and along b, the hardest, 0.665. The barrier between the first two is K = 0.154 MJ/m³, to within about 0.133 from the k-points and their smearing.", "Orbital moments within atomic spheres, in second variation, with the spins along c and then along a, and positive where parallel to the atom's spin: Cu 0.041 and 0.036; Rh 0.009 and 0.010; O2 0.002 and 0.002 μB."]}, "run_times": {"this_property": ["r²SCAN single point with force-theorem magnetic anisotropy, 3 runs (28 atoms, spin-polarised): from 68 s (75 k-points) to 11 min (245 k-points, 1,960-point k-mesh for the non-self-consistent bands) on 16 vCPUs (Intel Xeon), summing to 16 min.", "pymatgen, Ewald sums of magnetic dipoles: 1 s on 4 vCPUs (AMD EPYC).", "Together these used 4.2 vCPU-hours."]}}